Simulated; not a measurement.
{"material": "amorphous SiO₂/largely crystalline HfO₂ with an oxide layer of 75% Ac and 25% Lu", "family": "dipole layers between amorphous silica and largely crystalline hafnia", "design": {"dopant": "Ac", "codopant": "Lu", "share": 25}, "added_cations_1e14_per_cm2": {"Ac": 5.44, "Lu": 1.81}, "method": "Learned potentials made this structure. NEP89 quenched the two films, and PET-MAD relaxed them, and then, with every mass set to 25 u, melted the middle of the stack at 5000 K, held it at 3200 K for 4.5 ps, cooled it to 1400 K in 9 ps and then to 100 K, and relaxed it. r²SCAN at 500 eV (PAW, Γ point, dipole correction) then relaxed it for up to 12 steps, towards 0.12 eV/Å. Atoms tagged 0 stayed where the potentials put them, and those tagged 2 moved as one body. The undoped stacks' and crystalline oxides' values were calculated beforehand in the DFT code, with the same PAW files. A threshold shift is the vacuum step of a blank, which is the same stack with a layer of HfO₂, less this stack's.", "check_against_measurements": "This method missed its check: for six elements, differences between mean shifts were 0.32 V off, where 0.25 was allowed and predicting no change gives 0.44. That supports a large change's direction, and not its size. The other quantities are unchecked. No measured shift was compared for Ac. No measured shift was compared for Lu.", "limits": "There is no silicon channel, gate metal or fixed charge, and the layer was put at the interface by hand. The potentials have no explicit long-range electrostatics. PET-MAD's energies favour large dipoles more than r²SCAN's do, so it probably exaggerates differences between layers. The slab's free faces can set its gap. The melt's height is fixed by an assumed volume for each oxide, which the added thickness mostly repeats.", "note": "This is one small glass. Its step scatters from glass to glass by 0.6 to 1.2 V, depending on the layer, so only the mean of many is a prediction. A state's shares are as the DFT code divides it among the atoms, and another division would give other shares.", "zero_of_the_shifts": "The blank only adds HfO₂ to HfO₂, which should shift nothing, yet its vacuum step lies 0.26 ± 0.05 V from that of the stack with no layer, for an unknown cause. So the zero of these shifts is unsure by about that much, and those from the blank were mostly more negative than the measured ones.", "threshold_shift_of_all_cells_V": {"mean": -0.499, "standard_error": 0.071, "cells": 128, "mean_from_the_stack_with_no_layer": -0.234}, "r2SCAN": {"vacuum_step_hafnia_less_silica_eV": 0.006, "slab_gap_eV": 4.066, "highest_filled_state_shares": {"O": 0.96, "Si": 0.0, "Hf": 0.04, "Ac": 0.0, "Lu": 0.0}, "lowest_empty_state_shares": {"O": 0.69, "Si": 0.24, "Hf": 0.0, "Ac": 0.06, "Lu": 0.01}, "threshold_shift_V": -1.828, "largest_force_left_eV_per_angstrom": 0.081, "dopants": {"Ac": {"effective_coordination_number": 5.69, "oxygen_bond_angstrom": 2.532, "share_of_its_oxygens_on_Si": 0.47, "share_of_its_oxygens_on_Hf": 0.53}, "Lu": {"effective_coordination_number": 5.43, "oxygen_bond_angstrom": 2.189, "share_of_its_oxygens_on_Si": 0.45, "share_of_its_oxygens_on_Hf": 0.55}}, "Si_O_Si_bridges": 42, "oxygens_on_one_Si": 12, "O_O_bonds": 0}, "structure_from_the_learned_potentials": {"cell_angstrom": [10.5, 10.5, 30.0], "elements": "O O Si O O O O O O Si Si Si Si O O Si O Si O O O Si Si O O Si O O Si O O O O Si O Si Si O O Si O O O O O O O O Si O O O Si O O O O Si Si Si Si O Si Si O O O O O Si O O Hf O O Hf O Hf Hf O O O Hf Hf O O Hf O Hf O Hf O O O Hf O Hf O O O O O Hf O O O O O O O O O O O O O O O O Hf O O Hf Hf O O O Hf O O Hf Hf O O O Hf O O Hf Hf O Hf Hf Hf Ac O O O O Ac O O O Lu O O Ac O Ac O Ac Lu O Ac", "tags": "11001001010010001110111011101010100111100110100101100101011000010011101021212121212121112222221211111221222211121111211111121122221122221221212211111111111111111111", "positions_angstrom": [[3.848, 5.015, 12.679], [4.316, 8.554, 10.104], [0.344, 5.976, 6.424], [9.718, 9.804, 5.613], [4.928, 3.137, 10.899], [4.152, 6.838, 8.111], [7.251, 0.693, 5.497], [5.698, 5.769, 10.861], [0.529, 8.757, 7.731], [7.668, 0.343, 11.4], [0.458, 9.596, 9.104], [3.5, 6.407, 6.684], [4.063, 3.283, 9.488], [6.832, 5.11, 6.974], [0.654, 3.058, 8.156], [5.507, 4.121, 6.843], [7.02, 10.419, 9.969], [8.997, 8.339, 11.267], [7.895, 5.404, 9.385], [6.113, 8.684, 8.117], [0.771, 2.406, 10.864], [7.3, 5.891, 10.783], [8.463, 4.382, 13.373], [4.323, 5.068, 6.227], [10.012, 7.388, 12.15], [9.942, 7.062, 13.787], [2.861, 2.208, 9.234], [5.189, 3.599, 8.351], [1.218, 2.047, 9.272], [5.562, 2.706, 5.971], [9.617, 3.334, 12.761], [8.28, 10.356, 7.7], [8.367, 9.543, 12.125], [6.818, 10.139, 8.384], [4.544, 0.043, 5.581], [2.757, 2.992, 14.961], [0.743, 0.616, 14.762], [8.395, 5.732, 18.828], [9.726, 8.999, 9.982], [5.759, 1.071, 6.134], [3.595, 9.379, 7.731], [2.45, 7.371, 11.669], [8.958, 1.33, 11.165], [9.48, 6.137, 7.354], [1.724, 1.775, 15.428], [8.721, 3.647, 7.704], [3.735, 7.748, 5.722], [1.623, 9.755, 14.69], [0.486, 8.895, 6.097], [7.89, 5.025, 11.997], [3.324, 9.696, 12.24], [1.92, 6.02, 6.902], [4.563, 8.34, 8.535], [0.256, 1.07, 13.243], [1.916, 9.595, 5.653], [7.726, 7.436, 10.875], [0.292, 7.362, 5.528], [2.955, 8.759, 10.961], [4.567, 4.716, 11.309], [8.717, 0.44, 6.229], [3.476, 9.358, 6.103], [0.119, 4.393, 5.946], [10.071, 3.192, 6.94], [10.133, 1.976, 12.039], [9.642, 1.796, 6.227], [0.574, 0.648, 8.728], [1.772, 9.346, 10.037], [8.347, 8.237, 18.754], [6.618, 0.928, 12.415], [8.234, 5.179, 7.841], [9.504, 5.496, 13.994], [5.866, 0.78, 7.73], [6.656, 6.007, 22.976], [8.406, 0.41, 18.744], [4.908, 7.121, 22.685], [4.739, 8.52, 16.603], [6.655, 4.634, 24.448], [4.878, 9.678, 20.379], [1.409, 3.344, 24.076], [6.747, 0.526, 20.853], [3.158, 4.635, 24.447], [6.551, 3.223, 20.436], [8.408, 8.594, 24.072], [6.774, 1.734, 19.079], [1.41, 9.849, 22.49], [3.232, 3.801, 16.327], [8.428, 4.368, 20.345], [10.177, 3.187, 20.678], [3.156, 6.007, 22.974], [3.157, 9.884, 24.448], [10.157, 0.761, 22.972], [10.157, 4.637, 24.449], [3.158, 2.194, 24.503], [6.658, 7.444, 24.501], [1.456, 9.673, 20.405], [1.409, 4.598, 22.492], [10.101, 7.065, 19.138], [10.149, 5.713, 20.768], [1.475, 8.222, 18.924], [9.017, 8.074, 14.516], [6.082, 9.916, 15.946], [8.406, 4.599, 22.493], [8.408, 3.343, 24.076], [6.619, 8.481, 20.539], [10.158, 2.196, 24.5], [3.156, 7.443, 24.499], [4.908, 1.872, 22.686], [10.158, 7.447, 24.5], [4.853, 8.218, 18.759], [5.188, 0.455, 18.853], [1.397, 5.701, 18.837], [8.406, 9.848, 22.488], [4.088, 2.363, 14.352], [10.158, 0.518, 20.823], [4.918, 5.601, 18.794], [3.104, 0.454, 20.733], [8.407, 7.123, 22.685], [4.408, 8.234, 14.652], [6.669, 5.75, 20.798], [6.648, 6.994, 19.085], [3.15, 5.72, 20.817], [8.488, 2.954, 18.782], [10.115, 1.775, 19.193], [6.657, 0.758, 22.976], [10.4, 7.446, 17.069], [5.696, 2.837, 17.728], [10.157, 9.887, 24.442], [1.408, 8.594, 24.072], [4.907, 9.845, 22.491], [1.409, 1.875, 22.685], [8.363, 9.61, 20.388], [1.421, 4.259, 20.292], [4.908, 4.596, 22.49], [6.658, 2.194, 24.502], [6.658, 9.885, 24.447], [4.908, 8.591, 24.075], [3.275, 3.277, 20.066], [8.407, 1.875, 22.684], [3.157, 0.758, 22.976], [4.886, 4.402, 20.426], [1.407, 7.124, 22.684], [3.16, 7.013, 19.178], [10.156, 6.009, 22.976], [4.908, 3.343, 24.074], [1.553, 5.127, 12.105], [10.176, 0.208, 15.91], [3.2, 8.445, 20.637], [6.36, 7.079, 16.948], [1.075, 3.037, 18.559], [8.276, 9.129, 16.432], [1.793, 4.044, 14.2], [1.054, 0.265, 18.613], [10.114, 8.5, 20.569], [1.32, 9.245, 17.004], [3.027, 7.095, 16.962], [7.382, 3.983, 14.456], [5.013, 0.249, 13.847], [1.032, 6.865, 14.189], [1.274, 5.47, 16.393], [3.319, 9.923, 16.959], [5.736, 4.577, 16.25], [2.624, 8.233, 13.69], [3.338, 4.685, 10.101], [3.234, 1.706, 18.097]]}, "structure_after_r2SCAN": {"cell_angstrom": [10.5, 10.5, 30.0], "elements": "O O Si O O O O O O Si Si Si Si O O Si O Si O O O Si Si O O Si O O Si O O O O Si O Si Si O O Si O O O O O O O O Si O O O Si O O O O Si Si Si Si O Si Si O O O O O Si O O Hf O O Hf O Hf Hf O O O Hf Hf O O Hf O Hf O Hf O O O Hf O Hf O O O O O Hf O O O O O O O O O O O O O O O O Hf O O Hf Hf O O O Hf O O Hf Hf O O O Hf O O Hf Hf O Hf Hf Hf Ac O O O O Ac O O O Lu O O Ac O Ac O Ac Lu O Ac", "tags": "11001001010010001110111011101010100111100110100101100101011000010011101021212121212121112222221211111221222211121111211111121122221122221221212211111111111111111111", "positions_angstrom": [[3.789, 5.18, 12.583], [4.328, 8.584, 10.089], [0.344, 5.976, 6.424], [9.718, 9.804, 5.613], [4.896, 3.214, 10.887], [4.152, 6.838, 8.111], [7.251, 0.693, 5.497], [5.632, 5.822, 10.696], [0.529, 8.757, 7.731], [7.707, 0.429, 11.34], [0.458, 9.596, 9.104], [3.5, 6.407, 6.684], [4.046, 3.294, 9.478], [6.832, 5.11, 6.974], [0.654, 3.058, 8.156], [5.507, 4.121, 6.843], [6.994, 10.447, 9.951], [8.935, 8.383, 11.201], [7.925, 5.431, 9.381], [6.113, 8.684, 8.117], [0.804, 2.484, 10.799], [7.228, 5.974, 10.727], [8.435, 4.459, 13.293], [4.323, 5.068, 6.227], [9.947, 7.396, 12.031], [9.891, 7.129, 13.687], [2.887, 2.179, 9.182], [5.189, 3.599, 8.351], [1.244, 2.041, 9.253], [5.562, 2.706, 5.971], [9.522, 3.417, 12.567], [8.28, 10.356, 7.7], [8.376, 9.615, 12.053], [6.818, 10.139, 8.384], [4.544, 0.043, 5.581], [2.734, 3.186, 14.755], [0.795, 0.748, 14.609], [8.387, 5.973, 18.64], [9.703, 8.999, 9.914], [5.759, 1.071, 6.134], [3.595, 9.379, 7.731], [2.433, 7.444, 11.611], [9.022, 1.346, 10.986], [9.48, 6.137, 7.354], [1.765, 1.92, 15.248], [8.721, 3.647, 7.704], [3.735, 7.748, 5.722], [1.683, 9.898, 14.505], [0.486, 8.895, 6.097], [7.762, 5.169, 11.997], [3.305, 9.782, 12.169], [1.92, 6.02, 6.902], [4.563, 8.34, 8.535], [0.247, 1.186, 13.119], [1.916, 9.595, 5.653], [7.64, 7.527, 10.77], [0.292, 7.362, 5.528], [2.958, 8.816, 10.932], [4.501, 4.806, 11.241], [8.717, 0.44, 6.229], [3.476, 9.358, 6.103], [0.119, 4.393, 5.946], [10.071, 3.192, 6.94], [10.114, 2.062, 11.916], [9.642, 1.796, 6.227], [0.574, 0.648, 8.728], [1.786, 9.37, 9.982], [8.342, 8.482, 18.588], [6.732, 1.114, 12.353], [8.234, 5.179, 7.841], [9.543, 5.534, 13.869], [5.866, 0.78, 7.73], [6.653, 6.274, 22.754], [8.406, 0.66, 18.512], [4.904, 7.388, 22.464], [4.76, 8.766, 16.439], [6.652, 4.901, 24.227], [4.867, 9.923, 20.167], [1.405, 3.611, 23.855], [6.762, 0.803, 20.64], [3.155, 4.902, 24.225], [6.552, 3.48, 20.236], [8.404, 8.861, 23.85], [6.764, 1.991, 18.866], [1.406, 10.116, 22.268], [3.184, 4.019, 16.112], [8.419, 4.608, 20.13], [10.178, 3.439, 20.457], [3.153, 6.274, 22.752], [3.153, 10.151, 24.226], [10.154, 1.028, 22.75], [10.154, 4.904, 24.227], [3.154, 2.461, 24.281], [6.654, 7.711, 24.279], [1.448, 9.941, 20.191], [1.405, 4.865, 22.271], [10.089, 7.331, 18.967], [10.141, 5.971, 20.573], [1.454, 8.46, 18.762], [8.885, 8.1, 14.354], [6.068, 10.156, 15.792], [8.402, 4.866, 22.272], [8.404, 3.61, 23.854], [6.612, 8.749, 20.345], [10.154, 2.462, 24.279], [3.153, 7.71, 24.277], [4.904, 2.139, 22.464], [10.154, 7.714, 24.278], [4.847, 8.459, 18.579], [5.199, 0.686, 18.654], [1.393, 5.961, 18.664], [8.402, 10.115, 22.266], [4.065, 2.603, 14.119], [10.153, 0.794, 20.607], [4.914, 5.852, 18.575], [3.101, 0.718, 20.525], [8.403, 7.39, 22.463], [4.493, 8.376, 14.503], [6.648, 6.007, 20.593], [6.644, 7.252, 18.902], [3.164, 5.986, 20.607], [8.484, 3.203, 18.573], [10.116, 2.025, 18.959], [6.653, 1.025, 22.754], [10.37, 7.662, 16.911], [5.625, 3.115, 17.61], [10.153, 10.154, 24.22], [1.405, 8.861, 23.851], [4.903, 10.112, 22.27], [1.405, 2.142, 22.464], [8.355, 9.884, 20.169], [1.414, 4.509, 20.084], [4.905, 4.863, 22.269], [6.655, 2.461, 24.28], [6.654, 10.152, 24.226], [4.904, 8.858, 23.853], [3.248, 3.541, 19.873], [8.404, 2.142, 22.463], [3.153, 1.025, 22.755], [4.88, 4.645, 20.197], [1.403, 7.391, 22.462], [3.146, 7.262, 18.964], [10.153, 6.276, 22.755], [4.905, 3.61, 23.852], [1.432, 5.241, 11.966], [10.24, 0.343, 15.756], [3.191, 8.703, 20.427], [6.38, 7.36, 16.786], [1.043, 3.326, 18.306], [8.285, 9.334, 16.261], [1.684, 4.158, 14.01], [1.059, 0.508, 18.404], [10.105, 8.776, 20.386], [1.365, 9.408, 16.814], [2.97, 7.364, 16.766], [7.409, 4.073, 14.425], [4.983, 0.454, 13.718], [0.974, 7.011, 14.092], [1.154, 5.58, 16.271], [3.332, 10.166, 16.76], [5.669, 4.864, 16.079], [2.663, 8.278, 13.644], [3.284, 4.695, 10.008], [3.226, 1.94, 17.896]]}, "run_times": ["melt and quench of 2 cells with the learned potential PET-MAD, 64 runs (164 atoms): 3,224 to 7,169 s each on 4 vCPUs (AMD EPYC, Intel Xeon).", "r²SCAN relaxation, 128 runs (164 atoms): 343 to 2,541 s each on 16 vCPUs (AMD EPYC, Intel Xeon).", "HSE06 single point, 4 runs (164 atoms): 760 to 2,092 s each on 16 vCPUs (AMD EPYC, Intel Xeon)."]}